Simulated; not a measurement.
{"formula": "Ag0.233Cu0.767AlO2", "space_group": "R-3m", "property": "random alloy", "of": {"alloy": "Ag1-xCuxAlO2", "x": 0.767}, "method": {"name": "r²SCAN on a special quasirandom cell of 120 atoms, at 0 K and without the entropy of mixing; the gap is HSE06's without spin–orbit coupling, self-consistent on one k-point, plus what a dense mesh adds in the end members, and with degenerate band edges averaged", "program": "The DFT code, and icet 4.0 for the arrangement", "known_error": "In our tests on 80 compounds of Cu or Ag, HSE06 missed the measured gap by 0.35 eV on average, and was usually too narrow."}, "notes": ["The distances are means over each shared site's 2 nearest atoms.", "The formation energy is relative to fcc Cu, fcc Ag, fcc Al and O₂ molecules.", "r²SCAN binds monovalent Cu in oxides too weakly against divalent Cu and the metal, by about 0.1 eV for each Cu atom in our test against measurement. So it makes Cu₂O unstable against CuO and Cu, though the real one is stable.", "Coordinates of k are in the reciprocal axes of the conventional cell."], "caution": "Some of these results are doubtful; see the notes after them.", "structure": {"cell": {"a": 2.852, "c": 17.29}, "sites": [[{"Ag": 0.233, "Cu": 0.767}, "3a", 0, 0, 0], ["Al", "3b", 0, 0, 0.5], ["O", "6c", 0, 0, 0.111]], "relaxed_in": "r²SCAN", "starting_structure": "one between the relaxed AgAlO2 and CuAlO2, both begun in the structure of AgAlO2, which is a calculated one from the Materials Cloud three-dimensional crystals database, as copied in the data set Massive Atomic Diversity"}, "values": {"band_gap_eV": 3.24, "band_gap_with_spin_orbit_eV": 3.23, "gap_type": null, "bowing_at_this_x_eV": null, "end_members_gaps_in_this_structure_eV": {"AgAlO2": 2.8, "CuAlO2": 3.5}, "mixing_energy_meV_per_atom": 11.0, "interaction_parameter_eV_per_shared_site": 0.245, "formation_energy_eV_per_atom": -2.252, "density_g_per_cm3": 5.44, "volume_Å3_per_atom": 10.15, "volume_above_vegards_law_percent": 0.0, "mean_nearest_neighbour_distances_Å": {"Ag–O": 2.03, "Cu–O": 1.89}}, "ground_state": {"method": "r²SCAN", "program": "dft", "energy_above_hull_meV_per_atom": 23}, "notes_on_the_results": {"notes": ["The valence top has only 46% of its weight near k = (0.2, 0.4, 1), unlike an end member's, so the gap counts as neither direct nor indirect. It may be narrower in a larger cell.", "The bowing has no value, since a band edge is unlike the end members'. Taken as they stand, the gaps would give 0.57 eV.", "Among measured and predicted phases the hull is of CuAlO2 (P6_3/mmc), Al2O3 (R-3c), CuO (C2/c) and Ag, and lies 12 meV per atom below the end members in this structure, from which the mixing energy is taken.", "The structure is the supercell's average, in AgAlO2's symmetry, and the atoms lie up to 0.15 Å from its sites. A learned potential took the relaxation's first steps, and DFT finished it."]}, "run_times": {"this_property": ["r²SCAN single point, 3 runs (4 atoms): from 5 s (1,024 k-points) to 6 s (240 k-points) on 4 vCPUs (AMD EPYC), summing to 17 s.", "r²SCAN relaxation (4 atoms, 256 k-points, 5 steps): 5 s on 4 vCPUs (AMD EPYC).", "r²SCAN single point with band energies, 2 runs (4 atoms, 256 k-points): 4 s (bands at 155 k-points) and 4 s (bands at 28 k-points) on 4 vCPUs (AMD EPYC).", "The learned potential PET-MAD, first guess at the structure, which DFT may not use (4 atoms): 14 s on 4 vCPUs (Intel Xeon).", "r²SCAN single point, 3 runs (4 atoms): from 3 s (240 k-points) to 4 s (1,323 k-points) on 4 vCPUs (AMD EPYC), summing to 11 s.", "r²SCAN relaxation (4 atoms, 256 k-points, 6 steps): 4 s on 4 vCPUs (AMD EPYC).", "r²SCAN relaxation (120 atoms, 2×2×2 k-mesh, 4 steps): 70 s on 16 vCPUs (Intel Xeon).", "r²SCAN single point with band energies, 4 runs (4 atoms): from 2 s (30 k-points, bands at 7 k-points) to 3 s (256 k-points, bands at 50 k-points) on 4 vCPUs (AMD EPYC), summing to 10 s.", "r²SCAN single point with band energies (120 atoms, 1 k-point, bands at 25 k-points): 58 s on 16 vCPUs (AMD EPYC).", "The learned potential PET-MAD, relaxations of the shaken end members, with the choice of their supercell (120 atoms): 45 s on 4 vCPUs (AMD EPYC).", "HSE06 single point with band energies, 4 runs (4 atoms, bands at 7 k-points): from 8 s (256 k-points) to 8 s (30 k-points) on 16 vCPUs (Intel Xeon), summing to 32 s.", "icet and the learned potential PET-MAD, search for a special quasirandom structure, and its relaxation to start DFT from (120 atoms): 38 s on 4 vCPUs (AMD EPYC).", "r²SCAN+SOC single point with band energies, 2 runs (4 atoms, 30 k-points, bands at 7 k-points): 3 s each on 4 vCPUs (AMD EPYC).", "HSE06 single point with unfolded bands (120 atoms, 1 k-point, bands at 7 k-points): 24 min on 16 vCPUs (AMD EPYC).", "Together these used 7.2 vCPU-hours.", "Its runs, timed or not, include those on its pure end members."]}}